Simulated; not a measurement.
{"formula": "C4H8CaO10P2", "space_group": "P2/c", "property": "lattice thermal conductivity", "of": {"temperature_K": 300}, "method": {"name": "harmonic phonons by finite displacements in r²SCAN+rVV10", "program": "Our DFT code for the forces and phonopy 4.13 for the interpolation, with our own scripts for the force constants and sums", "known_error": "In our tests of r²SCAN, 11 of 136 crystals with a measured structure had an imaginary mode, and in 7 crystals whose lowest mode was at 20i to 73i cm⁻¹, VASP's lay within 9 cm⁻¹ of it."}, "notes": ["Wavevectors q are in the reciprocal axes of the conventional cell.", "The remaining notes are on the crystal's structure and ground state.", "The gap in r²SCAN+rVV10 is typically 20 to 30% too narrow, by our tests."], "caution": "Some of these results are doubtful; see the notes after them.", "values": {"conductivity_W_per_m_K": null}, "structure": {"cell": {"a": 12.824, "b": 5.45, "c": 7.294, "beta": 105.81}, "sites": [["Ca", "2e", 0, 0.1223, 0.25], ["H", "4g", 0.1575, 0.2887, 0.0309], ["H", "4g", 0.2815, 0.3212, 0.5281], ["H", "4g", 0.2926, 0.0549, 0.6711], ["H", "4g", 0.4979, 0.2876, 0.0309], ["C", "4g", 0.285, 0.2542, 0.6706], ["C", "4g", 0.3793, 0.3657, 0.8145], ["P", "4g", 0.1575, 0.3256, 0.7195], ["O", "4g", 0.068, 0.1883, 0.5797], ["O", "4g", 0.1401, 0.3996, 0.2251], ["O", "4g", 0.1702, 0.1991, 0.9187], ["O", "4g", 0.3984, 0.4128, 0.3186], ["O", "4g", 0.4365, 0.2056, 0.9339]], "relaxed_in": "r²SCAN+rVV10", "starting_structure": "a measured one from the Crystallography Open Database"}, "ground_state": {"method": "r²SCAN+rVV10", "program": "our DFT code", "energy_above_hull_meV_per_atom": 122, "magnetic_order": "none"}, "notes_on_the_results": {"notes": ["No conductivity was calculated, since the Boltzmann equation needs every phonon to be real.", "There are imaginary modes at 4 of the 8 wavevectors that were calculated. The lowest calculated mode is 31i cm⁻¹ at q = (1/2, 0, 0). It has 86% of its kinetic energy on O. O moves furthest. So the crystal would distort at 0 K, unless zero-point motion prevents it. Heat can make such a structure stable, which harmonic phonons can't show."]}, "run_times": {"this_property": ["Our DFT code, r²SCAN+rVV10 single point, 343 runs: from 8 s (50 atoms, 32 k-points) to 62 s (100 atoms, 16 k-points) on 16 vCPUs, summing to 2.9 h.", "Our DFT code, r²SCAN DFPT permittivity and Born charges with their ground state (50 atoms, 24 k-points, further k-points of its own for the field's response): 33 s on 16 vCPUs (Intel Xeon).", "phonopy, phonon spectrum and thermal properties from given force constants (50 atoms): 19 s on 4 vCPUs (AMD EPYC).", "phonopy, phonon density of states from given force constants (50 atoms): 5 s on 4 vCPUs (AMD EPYC).", "Together these used 47 vCPU-hours."]}}